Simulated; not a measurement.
{"formula": "PtGaO2", "space_group": "R-3m", "property": "relaxed structure and formation energy", "method": {"name": "r²SCAN", "program": "dft", "known_error": "On oxides and halides in our tests, it missed measured formation enthalpies by 0.07 eV per atom and volumes by 1% on average. Its competing phases and elements may have used any of our builds. Put on one zero, their energies agreed within 0.13 meV per atom in nine of ten, but about one magnetic run in fifty ended in another state."}, "notes": ["A learned potential took the relaxation's first steps, and DFT finished it. No distortion of lower symmetry was looked for, except any that an order of spins or orbitals brings, so the crystal may be unstable against one.", "The values with spin–orbit coupling rest on a further run, with no atom moved. All the others leave it out.", "The hull is built from a list of measured and predicted phases of these elements, in the same method. Most of those were relaxed by a learned potential and then loosely by DFT, which in a few left the potential's cell as it was.", "In our tests the cohesive energies of 22 transition metals missed by 0.4 eV per atom on average, and a compound carries its elements' errors in proportion.", "The states at the Fermi level are averaged over about 0.1 eV.", "The formation energy is relative to fcc Pt, α-Ga and O₂ molecules.", "The relaxed crystal is itself among the listed phases, one from the Materials Project."], "structure": {"cell": {"a": 2.912, "c": 18.305}, "sites": [["Pt", "3a", 0, 0, 0], ["Ga", "3b", 0, 0, 0.5], ["O", "6c", 0, 0, 0.1111]], "relaxed_in": "r²SCAN", "before_relaxation": {"source": "a calculated one from the Alexandria database", "space_group": "R-3m", "cell": {"a": 2.925, "c": 18.435}, "sites": [["Pt", "3a", 0, 0, 0], ["Ga", "3b", 0, 0, 0.5], ["O", "6c", 0, 0, 0.1108]]}}, "values": {"formation_energy_eV_per_atom": -1.398, "energy_above_hull_meV_per_atom": 32, "cohesive_energy_eV_per_atom": 4.95, "band_gap_eV": 0.0, "states_at_fermi_level_per_eV_per_atom": 0.12, "unenhanced_sommerfeld_coefficient_mJ_per_K2_per_mol_of_atoms": 0.27, "density_g_per_cm3": 11.0, "volume_Å3_per_atom": 11.2, "magnetic_order": "none", "list_of_orders": [{"order": "parallel spins", "energy_meV_per_magnetic_atom": -3.5}, {"order": "no moments", "energy_meV_per_magnetic_atom": 0}], "formation_energy_with_spin_orbit_eV_per_atom": -1.393, "band_gap_with_spin_orbit_eV": 0.0, "states_at_fermi_level_with_spin_orbit_per_eV_per_atom": 0.11, "dimensions_of_bonding": 3, "is_polar": false, "nearest_neighbours_Å": {"Ga–O": 1.96, "Pt–O": 2.03}, "neighbours": {"Pt": "2 O at 2.03 Å (180° apart) and 6 Pt at 2.91 Å", "Ga": "6 O at 1.96 Å [GaO₆ octahedron, angles 84 to 96°]", "O": "3 Ga at 1.96 Å and 1 Pt at 2.03 Å"}, "shortest_distances_of_other_pairs_Å": {"Ga–Ga": 2.91, "Pt–Ga": 3.48}, "lowest_mixture_of_other_formulas": [{"formula": "Ga2O3", "space_group": "C2/m", "share_of_atoms": 0.625, "formation_energy_eV_per_atom": -2.087, "structure_is_from": "the Materials Project"}, {"formula": "Pt3O4", "space_group": "Pm-3n", "share_of_atoms": 0.219, "formation_energy_eV_per_atom": -0.575, "structure_is_from": "the Materials Project"}, {"formula": "Pt", "share_of_atoms": 0.156}], "energy_above_that_mixture_meV_per_atom": 32}, "notes_on_the_results": {"notes": ["Through its 6 O, Ga shares edges with 6 Ga. That count leaves out Pt.", "Another structure of this formula, one from the Materials Project in space group P6_3/mmc, lies 2 meV per atom above the crystal, which counts as a tie, and has nearly the same volume.", "This is the lowest state found from five collinear starts. The list's distances and energies, per Pt, are from rougher runs with fewer k-points, on the structure relaxed from parallel spins. With the two compared states relaxed and with the full k-points, none of them keeps its moments."]}, "run_times": {"relaxation_and_ground_state": ["The learned potential PET-MAD, first guess at the structure, which DFT may not use (4 atoms): 12 s on 4 vCPUs (Intel Xeon).", "r²SCAN single point, 7 runs: from 4 s (4 atoms, 400 k-points, light settings) to 10 s (8 atoms, 200 k-points, spin-polarised, light settings) on 4 vCPUs (AMD EPYC), summing to 49 s.", "r²SCAN relaxation (4 atoms, 1,024 k-points, 5 steps): 10 s on 4 vCPUs (AMD EPYC).", "r²SCAN relaxation, 3 runs (4 atoms, 6,125 k-points, 4 steps): from 12 s to 17 s (spin-polarised) on 16 vCPUs (AMD EPYC), summing to 44 s.", "r²SCAN single point with band energies (4 atoms, 1,323 k-points, bands at 522 k-points): 11 s on 4 vCPUs (AMD EPYC).", "r²SCAN single point with density of states (4 atoms, 3,200 k-points): 16 s on 4 vCPUs (AMD EPYC).", "r²SCAN+SOC single point with density of states (4 atoms, 3,200 k-points): 15 s on 16 vCPUs (AMD EPYC).", "Together these used 22 vCPU-minutes."]}}